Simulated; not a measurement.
{"formula": "Zn2Sc2O5", "space_group": "R3m", "property": "large polarons", "method": {"name": "r²SCAN, by Fröhlich's model and Feynman's solution of it, from the band masses, the Born charges and the vibrations at Γ", "program": "dft", "known_error": "In our tests on six simple semiconductors and halides, the electrons' coupling lay within 20% of the value that follows from measurements in five (listed by Devreese, arXiv:cond-mat/0004497) and was half of it in CuCl (whose measured phonon we took from memory), and holes, edges of d or f bands and compounds of Pb, Bi or Po weren't tested."}, "notes": ["Masses are in electron masses, at the polar phonons' energy from each band edge, and α is the Fröhlich coupling. The model leaves out short-range forces, which can trap a carrier whatever its α.", "Here k is in the reciprocal vectors of the cell that is given.", "The remaining notes are on the crystal's structure and ground state.", "The gap in r²SCAN is typically 20 to 30% too narrow, by our tests."], "caution": "Some of these results are doubtful; see the notes after them.", "structure": {"cell": {"a": 3.341, "c": 34.065}, "sites": [["Zn", "3a", 0, 0, 0], ["Zn", "3a", 0, 0, 0.1607], ["Sc", "3a", 0, 0, 0.4138], ["Sc", "3a", 0, 0, 0.5801], ["O", "3a", 0, 0, 0.0808], ["O", "3a", 0, 0, 0.2181], ["O", "3a", 0, 0, 0.3516], ["O", "3a", 0, 0, 0.4765], ["O", "3a", 0, 0, 0.9427]], "relaxed_in": "r²SCAN", "starting_structure": "a calculated one from the Alexandria database"}, "values": {"electron_frohlich_coupling": null, "electron_polaron_binding_meV": null, "electron_polaron_mass_m_e": null, "hole_frohlich_coupling": 3.31, "hole_polaron_binding_meV": 246, "hole_polaron_mass_m_e": 4.2, "mean_longitudinal_polar_phonon_meV": 71}, "ground_state": {"method": "r²SCAN", "program": "dft", "energy_above_hull_meV_per_atom": 106, "magnetic_order": "none"}, "notes_on_the_results": {"notes": ["ε∞ is 4.10 and ε₀ is 15.8, and 1/ε∞ − 1/ε₀, as a mean over directions, is 0.181. The longitudinal polar modes that screen most lie between 61 and 96 meV.", "Electrons, at a point near k = (0.33, 0.33, 0): the conductivity mass is 0.83, and α uses ⟨√m⟩² = 1.2. Summed over the polar modes, α is 2.75, and with a mean phonon of 70 meV the length √(ħ/2mω) is 6.9 Å. The polaron is bound by 201 meV, and its mass is 2.2. With the band's anisotropy, the coupling is taken to add to the polaron's mass as α = 4.05 would in a round band. By direction and band, the masses run from about 0.52 to 40 or more, so one mass stands for them only roughly. None of these numbers for the electrons counts as a value, since in r²SCAN another valley at Γ, or a flat stretch of the band, lies within 0.05 eV of their edge, and the model leaves that out.", "Holes, at Γ: the conductivity mass is 2.0, and α uses ⟨√m⟩² = 1.7, over 3 bands. Summed over the polar modes, α is 3.31, and with a mean phonon of 71 meV the length √(ħ/2mω) is 5.6 Å. The polaron is bound by 246 meV, and its mass is 4.2. The bands' mixing, which is left out, would make the polaron heavier. By direction and band, the masses run from about 0.40 to 5.6 or more, so one mass stands for them only roughly. So heavy a carrier, with so short a length, may really be a small polaron, which this model doesn't describe."]}, "run_times": {"this_property": ["r²SCAN DFPT Γ-point phonons, permittivity and Born charges with their ground state (9 atoms, 100 k-points, further k-points of its own for the field's response): 31 s on 4 vCPUs (Intel Xeon 6975P-C).", "r²SCAN single point with band energies, 4 runs (9 atoms, 100 k-points): from 6 s (bands at 3 k-points) to 17 s (bands at 197 k-points) on 4 vCPUs (AMD EPYC), summing to 37 s.", "Together these used 4.5 vCPU-minutes."]}}